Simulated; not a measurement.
{"formula": "C16H14BrNO2S2", "space_group": "P-1", "property": "spin–orbit splittings at the band edges", "method": {"name": "r²SCAN with spin–orbit coupling", "program": "dft", "known_error": "In our tests on 11 semiconductors with no atom heavier than tellurium, r²SCAN's split-off energies were typically 5% under the measured ones (in Carrier and Wei, arXiv:cond-mat/0403409), while its gaps are usually too narrow, and its spin splittings have had only one test against measurement (Sakano et al., arXiv:1205.3005)."}, "notes": ["The bands, and so the gap, were made self-consistent with spin–orbit coupling, with no atom moved.", "The crystal has an inversion, which with time reversal keeps every level twofold, so no band's spins are split.", "Coordinates of k are in the reciprocal axes of the conventional cell.", "The remaining notes are on the crystal's structure and ground state.", "In a crystal of molecules, the gap in r²SCAN+rVV10 was typically 35 to 45% narrower than by G₀W₀ in our tests."], "values": {"r²SCAN_gap_without_the_coupling_eV": 2.13, "r²SCAN_gap_with_the_coupling_eV": 2.13, "valence_top_at": "zone-boundary point k = (0, 0, 0.5)", "conduction_bottom_at": "near k = (0.5, 0.42, 0)", "valence_spin_splitting_meV": 0, "valence_spin_splitting_coefficient_α_eV_Å": 0, "conduction_spin_splitting_meV": 0, "conduction_spin_splitting_coefficient_α_eV_Å": 0}, "structure": {"cell": {"a": 6.519, "b": 7.452, "c": 16.809, "alpha": 84.56, "beta": 82.79, "gamma": 83.15}, "sites": [["C", "2i", 0.0045, 0.4597, 0.3794], ["C", "2i", 0.0865, 0.4462, 0.8174], ["C", "2i", 0.0993, 0.4722, 0.1484], ["C", "2i", 0.1861, 0.7228, 0.843], ["C", "2i", 0.2489, 0.5576, 0.8119], ["C", "2i", 0.2713, 0.807, 0.0121], ["C", "2i", 0.3047, 0.8738, 0.8465], ["C", "2i", 0.3093, 0.9148, 0.6474], ["C", "2i", 0.3173, 0.2817, 0.405], ["C", "2i", 0.3403, 0.8595, 0.5696], ["C", "2i", 0.3544, 0.2282, 0.3273], ["C", "2i", 0.4104, 0.7263, 0.4182], ["C", "2i", 0.4341, 0.9368, 0.7822], ["C", "2i", 0.4508, 0.9166, 0.2111], ["C", "2i", 0.4582, 0.8715, 0.7004], ["C", "2i", 0.4736, 0.2394, 0.4571], ["H", "2i", 0.0626, 0.6411, 0.6495], ["H", "2i", 0.0904, 0.5447, 0.3334], ["H", "2i", 0.1033, 0.312, 0.7961], ["H", "2i", 0.1174, 0.4578, 0.5861], ["H", "2i", 0.1497, 0.7204, 0.0096], ["H", "2i", 0.2482, 0.5255, 0.1399], ["H", "2i", 0.2191, 0.8939, 0.5307], ["H", "2i", 0.2368, 0.2615, 0.2867], ["H", "2i", 0.2437, 0.8707, 0.0687], ["H", "2i", 0.2738, 0.6632, 0.4468], ["H", "2i", 0.3685, 0.8708, 0.403], ["H", "2i", 0.4072, 0.518, 0.7868], ["H", "2i", 0.4248, 0.7299, 1.0079], ["H", "2i", 0.4738, 0.6612, 0.3638], ["O", "2i", 0.1398, 0.3753, 0.436], ["O", "2i", 0.4282, 0.3012, 0.5305], ["N", "2i", 0.3554, 0.7941, 0.2118], ["S", "2i", 0.0759, 0.2618, 0.1207], ["S", "2i", 0.2646, 0.991, 0.934], ["Br", "2i", 0.0545, 0.0529, 0.6802]], "relaxed_in": "r²SCAN+rVV10", "starting_structure": "a measured one from the Crystallography Open Database"}, "ground_state": {"method": "r²SCAN+rVV10", "program": "dft", "energy_above_hull_meV_per_atom": 296, "magnetic_order": "none"}, "notes_on_the_results": {"notes": ["Without the coupling, neither edge is a threefold level that lies clear of the other bands, so no split-off energy is given."]}, "run_times": {"this_property": ["r²SCAN single point, 2 runs (72 atoms): 4 s (12 k-points) and 15 s (60 k-points) on 16 vCPUs (AMD EPYC).", "r²SCAN single point with band energies, 3 runs (72 atoms, 12 k-points): from 14 s (bands at 51 k-points) to 36 s (bands at 55 k-points) on 16 vCPUs, summing to 74 s.", "r²SCAN+SOC single point with band energies (72 atoms, 12 k-points, with a search for the band edges over many further k-points): 75 s on 16 vCPUs (Intel Xeon).", "Together these used 45 vCPU-minutes."]}}